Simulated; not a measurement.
{"formula": "Cs2CdCrCl6", "space_group": "I4/mmm", "property": "orbital make-up of the electronic states", "method": {"name": "r²SCAN+U+rVV10 (U = 1 eV on Cr), with Löwdin's projections of the states", "program": "our DFT code", "known_error": "In our tests on eleven compounds of Cr to Ni, VASP's U, which acts on other orbitals than our DFT code's, gave the d states 1 to 9 points more of the valence edge, in one made the lowest empty state another band's, and moved the d states' centre up by up to 0.4 eV and the anion's p down by up to 0.6 in the five where those were compared, while another choice of orbitals often changes a share by 10 to 60% of itself."}, "notes": ["Our DFT code projects the states on free atoms' orbitals, made orthogonal by Löwdin's method, and our own script averages over energy, so counts and shares are approximate.", "A shell's centre is the mean energy of the middle 80% of its filled states, over all its element's atoms, and its marks are the means around their 10% and 90% points. Its count includes its share of the bonds, so a formally empty shell has one too.", "In our tests against measurement (in arXiv:1505.05245 and arXiv:2007.11150), r²SCAN put the d states of Zn and Cd 1.6 to 3.2 eV too high.", "Energies are from the valence-band top, and states are counted down to −17 eV. A shell may have gaps between its marks, so its centre is a mean and needn't be a level. Weight in a distant band can pull a mark far out, and the centre too.", "The U lowers the filled states of the shell that it acts on and raises the empty ones, so these figures depend on its size.", "The shares of the highest filled and the lowest empty state are means over any states that are degenerate with them. Those within 0.3 eV can differ, since a flatter band nearby can outweigh that state.", "The rest of the states lies in shells that aren't named, such as most elements' outer s, or in no orbital, as between the atoms. Most metals' empty p shells aren't projected on, so their neighbours' counts and shares take in part of that weight.", "The empty d shell of Cs isn't projected on, so the other atoms' shares take in part of that weight.", "These states are calculated without spin–orbit coupling, which would split Cs 5p.", "The remaining notes are on the crystal's structure and ground state.", "In our tests on five chlorides and bromides, the gap in r²SCAN with a U was up to 1.5 eV too narrow.", "r²SCAN+U+rVV10 can choose the wrong magnetic order, or give one to a crystal that really has none.", "With a U, an order of the d orbitals can distort a crystal far more than it really does."], "caution": "The crystal's structure or ground state is in some doubt; see the notes after the results.", "structure": {"cell": {"a": 7.211, "c": 10.519}, "sites": [["Cs", "4d", 0, 0.5, 0.25], ["Cd", "2a", 0, 0, 0], ["Cr", "2b", 0, 0, 0.5], ["Cl", "4e", 0, 0, 0.2383], ["Cl", "8h", 0.2638, 0.2638, 0]], "relaxed_in": "r²SCAN+U+rVV10 (U = 1 eV on Cr)", "starting_structure": "a calculated one from the Alexandria database"}, "values": {"filled_shells": {"Cs 5p": {"electrons_per_atom": 6.0, "centre_eV": -7.94, "lower_mark_eV": -8.0, "upper_mark_eV": -7.6}, "Cd 4d": {"electrons_per_atom": 10.0, "centre_eV": -8.88, "lower_mark_eV": -9.0, "upper_mark_eV": -8.3}, "Cr 3d": {"electrons_per_atom": 4.6, "centre_eV": -2.17, "lower_mark_eV": -4.8, "upper_mark_eV": -0.5}, "Cl 3p": {"electrons_per_atom": 5.7, "centre_eV": -3.48, "lower_mark_eV": -5.3, "upper_mark_eV": -2.5}}, "shares_within_0.3_eV_of_the_valence_band_top_percent": {"Cr 3d": 67, "Cl 3p": 24, "Cd 4d": 1, "the rest": 9}, "shares_within_0.3_eV_of_the_conduction_band_bottom_percent": {"Cr 3d": 61, "Cl 3p": 18, "Cd 4d": 1, "the rest": 20}, "shares_of_the_highest_filled_state_percent": {"Cr 3d": 58, "Cl 3p": 28, "Cd 4d": 1, "the rest": 12}, "shares_of_the_lowest_empty_state_percent": {"Cr 3d": 59, "Cl 3p": 14, "Cd 4d": 1, "the rest": 27}, "other_spins_edge_below_the_valence_band_top_eV": 2.24, "other_spins_edge_above_the_conduction_band_bottom_eV": 1.2, "top_and_bottom_have_opposite_spins": false}, "ground_state": {"method": "r²SCAN+U+rVV10", "program": "our DFT code", "energy_above_hull_meV_per_atom": 7, "magnetic_order": "ferromagnetic"}, "notes_on_the_results": {"notes": ["The highest energy at which Cs 5p holds most of the states is −7.82 eV, and the next band begins 1.05 eV above that.", "The remaining notes are on the crystal's structure and ground state.", "The crystal's relaxation began in space group Fm-3m with 10 atoms in the primitive cell, and didn't keep that symmetry.", "The gap depends on the magnetic order: on the k-points of the final runs in r²SCAN+U+rVV10, an order with opposed spins at +6.3 meV per Cr has a gap about 0.4 eV wider than the given order's.", "The electrons with a U may settle in several states, and this is the lowest that a search found in this cell."]}, "run_times": {"this_property": ["Our DFT code, r²SCAN+U+rVV10 single point with density of states (10 atoms, 6×6×6 k-mesh, 11×11×11 k-mesh for the density of states, spin-polarised): 53 s on 16 vCPUs (Intel Xeon)."]}}